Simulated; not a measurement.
{"material": "amorphous Nb₀.₆Si₀.₄O₂.₃ on monolayer MoTe₂", "family": "amorphous insulators on monolayer channels", "design": {"channel": "MoTe2", "host": "Nb", "guest": "Si", "share": 0.4, "nitrogen": 0}, "what": "one periodic stack of amorphous Nb₀.₆Si₀.₄O₂.₃ and monolayer MoTe₂, with two interfaces", "formula": "Mo12Nb26H8O103Si17Te24", "method": "A stack is periodic, with one perfect trigonal prismatic sheet of 12 formula units between the two faces of a film of the insulator. The film was melted and quenched alone by the learned potential PET-MAD, with every mass set to 25 u, and four hydrogens on each face, which extra anions balance (two H₂O in an oxide). Restraints kept it within 21 Å, the anions apart, and each hydrogen on an anion near its face. That potential, with D3's dispersion, laid the sheet on the film and set the stack's height. Then r²SCAN+rVV10 relaxed its atoms for up to about eight steps at Γ, and r²SCAN at one other k-point lined up the sheet and the film's middle by the potentials at their atoms. The insulator's edges are medians over 6 cells of the glass alone, which PET-MAD quenched and r²SCAN relaxed. They are from PBE0 with 1/ε∞ of exact exchange, in one snapshot of PET-MAD's zero-point and 300 K vibrations. The sheet is cut from the 2H crystal, as r²SCAN+rVV10 relaxes that. Its edges are the free sheet's in HSE06, each moved as spin–orbit coupling moves r²SCAN's. The code is our DFT code, but for the crystal, the spin–orbit shifts and the glass's ε∞, which are VASP's. VASP is version 6.6.1, in our patched build r9 for the channel, and our patched build r10 for the permittivity. Stacks and cells of the glass are tested by their structures, with limits of our own, and those that fail are left out of the means. A stack fails if its film flew apart in the melt, if its film is polarised, if it holds a molecule of N₂, or if it partly crystallised. A cell of the glass fails for either of the last two reasons, and also counts as partly crystallised if neighbouring cations' bond-order vectors q₆ overlap by over 0.5 on average. One with a bond between two anions is also run in r²SCAN on 2×2×2 k-points, and fails unless it has a gap of at least 0.5 eV there. Any that fail several tests are counted under only one. The method's own check against measurements was made without these tests. A film counts as polarised if its ions' formal charges, such as −2 for O, add up to a dipole of over 15 e Å, or if its potential varies by over 1 eV with depth. That potential is r²SCAN's at the atoms, less the bulk glass's, averaged over each of six layers 3 Å deep, and without the part that the two surfaces share in the median of this design's films. In 1 of the 6 cells of the glass that count, the relaxation stopped with a force of over 0.1 eV/Å left. The largest is 0.11 eV/Å. In 5 of the 6 cells of the glass that count, the conduction edge passes over a different number of empty levels in the snapshot than at rest, so its shift with the vibrations is partly a change of level. PET-MAD gives forces in two ways, as the gradient of its energy and by a quicker direct prediction, which needn't agree with it. The glass alone was quenched with the gradient. The stacks, and the glasses in the method's own check against measurements, were quenched with the direct forces.", "check_against_measurements": {"summary": "This method failed its check, against 20 barriers for holes by photoemission on MoS₂ and WS₂ of one or more layers. A change of insulator was 1.31 eV off (root mean square), where 0.5 was allowed and predicting no change gives 1.28. The values were 1.0 eV off, and the worst, one each of TiO₂ and ZnO, 2.5 eV. Three changes of channel on silica were 0.95 eV off, against 0.57. Six conduction edges by internal photoemission were from 0.4 eV too low to 1.4 eV too high. These figures are from before hydrogen was tethered to the anions in the melt. The channel's gap, which the barrier for electrons subtracts, is unchecked, as are the density, the permittivity and the bonds.", "properties": {}}, "caveats": ["A stack has a gap if r²SCAN gives it over 0.3 eV at its one k-point. The others are averaged in, and the mean is unsound if they are the majority.", "By our own rule, a cell is partly crystallised if its cations' strongest Bragg peak is over half a perfect crystal's. Glassy ones have 0.15 to 0.4 of it, and some lie between.", "The hybrid's gaps of these glasses can miss those of real films by about 2 eV either way. Silica's is 9.9 eV against a measured 8.9 (Afanas'ev and Stesmans, 2000).", "The quick quench leaves defects in some films, such as molecules of water, or silicon with under four anions."], "caution": "Some of these results are doubtful; see the notes after them.", "this_stack": {"electron_barrier_ev": null, "hole_barrier_ev": null, "r2scan_gap_at_one_k_point_ev": 0.195}, "mean_of_all_stacks": {"electron_barrier_ev": null, "hole_barrier_ev": null, "percent_with_a_gap": 46.667}, "stacks_in_the_mean": "15 of 16", "partly_crystallised": false, "strongest_bragg_peak_of_the_cations": 0.315, "closest_pair_across_without_hydrogen": {"atoms": "Te–O", "angstrom": 3.11}, "hydrogens_on_no_anion": 0, "oxygens_with_two_or_more_hydrogens": 0, "silicons_with_under_four_anions": 0, "quench_ps": 13.8, "structure_from_learned_potential": {"lattice_angstrom": [[12.271, 0.0, 0.0], [-6.135, 10.627, 0.0], [0.0, 0.0, 29.185]], "sites_fractional": [["Mo", 0.1925, 0.6903, 0.0556], ["Te", 0.8588, 0.3541, 0.9922], ["Te", 0.8584, 0.3549, 0.1159], ["Mo", 0.3586, 0.0219, 0.0544], ["Te", 0.0264, 0.688, 0.9927], ["Te", 0.0238, 0.688, 0.1163], ["Mo", 0.1916, 0.1887, 0.0543], ["Te", 0.8592, 0.8558, 0.9923], ["Te", 0.8581, 0.855, 0.1158], ["Mo", 0.3599, 0.5224, 0.0554], ["Te", 0.0246, 0.1881, 0.9926], ["Te", 0.0252, 0.1881, 0.1157], ["Mo", 0.5258, 0.8563, 0.0551], ["Te", 0.1931, 0.5238, 0.9953], ["Te", 0.1908, 0.5211, 0.1161], ["Mo", 0.5246, 0.3554, 0.0541], ["Te", 0.1912, 0.0215, 0.9928], ["Te", 0.1912, 0.0214, 0.1156], ["Mo", 0.693, 0.6895, 0.0539], ["Te", 0.3576, 0.3559, 0.9928], ["Te", 0.3587, 0.3547, 0.1164], ["Mo", 0.8583, 0.0216, 0.0543], ["Te", 0.5253, 0.6895, 0.9934], ["Te", 0.5278, 0.6896, 0.116], ["Mo", 0.6924, 0.1886, 0.0543], ["Te", 0.3586, 0.8546, 0.9933], ["Te", 0.3594, 0.8571, 0.1166], ["Mo", 0.8591, 0.5212, 0.054], ["Te", 0.5254, 0.1885, 0.9927], ["Te", 0.5253, 0.189, 0.1156], ["Mo", 0.0244, 0.8544, 0.0543], ["Te", 0.6921, 0.5215, 0.9925], ["Te", 0.6921, 0.5224, 0.1151], ["Mo", 0.0241, 0.3539, 0.0545], ["Te", 0.6914, 0.0212, 0.9926], ["Te", 0.6928, 0.0228, 0.1163], ["O", 0.1155, 0.7465, 0.5975], ["O", 0.8042, 0.936, 0.8787], ["Nb", 0.1843, 0.1645, 0.6017], ["O", 0.644, 0.8552, 0.6493], ["O", 0.116, 0.5243, 0.5823], ["O", 0.8907, 0.6214, 0.43], ["O", 0.6453, 0.4805, 0.7291], ["O", 0.2194, 0.3342, 0.5905], ["Si", 0.3548, 0.5407, 0.3699], ["O", 0.1226, 0.8965, 0.6624], ["O", 0.8097, 0.2516, 0.5136], ["Nb", 0.7234, 0.3476, 0.5212], ["Nb", 0.2408, 0.0332, 0.4274], ["O", 0.1628, 0.2132, 0.2952], ["O", 0.3624, 0.6851, 0.1996], ["Si", 0.7581, 0.0225, 0.8481], ["O", 0.2015, 0.7472, 0.4374], ["Si", 0.1042, 0.7605, 0.6522], ["O", 0.4301, 0.3622, 0.3481], ["O", 0.3356, 0.2163, 0.5571], ["O", 0.0921, 0.8759, 0.4203], ["O", 0.8695, 0.8939, 0.5859], ["O", 0.2719, 0.4504, 0.326], ["O", 0.3232, 0.9641, 0.3875], ["Si", 0.3381, 0.3252, 0.7408], ["Si", 0.5739, 0.9046, 0.6168], ["Si", 0.7486, 0.5025, 0.4221], ["O", 0.9006, 0.7161, 0.7477], ["O", 0.3279, 0.3564, 0.4896], ["O", 0.8839, 0.0679, 0.8141], ["Nb", 0.5826, 0.502, 0.3608], ["O", 0.1452, 0.5303, 0.818], ["O", 0.0964, 0.3823, 0.6758], ["O", 0.0335, 0.4134, 0.3888], ["O", 0.3762, 0.0014, 0.6761], ["O", 0.6739, 0.6262, 0.8095], ["O", 0.008, 0.3435, 0.7603], ["O", 0.3226, 0.7049, 0.5396], ["O", 0.3021, 0.4212, 0.4067], ["O", 0.3694, 0.0738, 0.474], ["Nb", 0.1931, 0.4594, 0.8715], ["Nb", 0.0845, 0.2977, 0.2613], ["Nb", 0.5146, 0.8337, 0.776], ["Nb", 0.9162, 0.9353, 0.5309], ["Nb", 0.9678, 0.4564, 0.788], ["O", 0.5982, 0.8871, 0.564], ["O", 0.1938, 0.3227, 0.8435], ["O", 0.9647, 0.1891, 0.2273], ["O", 0.462, 0.8403, 0.3835], ["O", 0.3292, 0.1873, 0.7392], ["Nb", 0.5002, 0.8566, 0.3207], ["O", 0.0611, 0.0772, 0.8739], ["O", 0.6391, 0.5441, 0.4242], ["O", 0.0698, 0.3849, 0.9097], ["Si", 0.0177, 0.2916, 0.4172], ["O", 0.3371, 0.5763, 0.6397], ["O", 0.3574, 0.5338, 0.8996], ["Nb", 0.0285, 0.7416, 0.4648], ["Nb", 0.2816, 0.7972, 0.3838], ["O", 0.3682, 0.0223, 0.5783], ["O", 0.2744, 0.1505, 0.6488], ["Si", 0.9303, 0.9873, 0.8457], ["O", 0.9568, 0.8886, 0.8183], ["O", 0.1392, 0.8268, 0.8456], ["Nb", 0.51, 0.1233, 0.6145], ["O", 0.47, 0.5197, 0.2387], ["O", 0.654, 0.9978, 0.3027], ["O", 0.5036, 0.6096, 0.3702], ["O", 0.0331, 0.104, 0.6359], ["O", 0.4265, 0.8398, 0.6321], ["Si", 0.6394, 0.8828, 0.5109], ["O", 0.953, 0.8062, 0.5012], ["Nb", 0.1187, 0.5263, 0.3371], ["Si", 0.8293, 0.1421, 0.49], ["Nb", 0.1578, 0.6746, 0.5495], ["O", 0.8822, 0.1914, 0.4373], ["Nb", 0.2023, 0.7122, 0.8381], ["O", 0.8527, 0.9119, 0.6896], ["O", 0.515, 0.7721, 0.4867], ["O", 0.6319, 0.4519, 0.2289], ["O", 0.6508, 0.6898, 0.7093], ["Nb", 0.1941, 0.4588, 0.6226], ["O", 0.6613, 0.8957, 0.7383], ["O", 0.114, 0.0221, 0.5622], ["O", 0.7117, 0.6976, 0.2218], ["O", 0.4228, 0.4157, 0.7822], ["O", 0.6147, 0.0544, 0.6252], ["Si", 0.0682, 0.2968, 0.7217], ["O", 0.4285, 0.8536, 0.7249], ["O", 0.0772, 0.2313, 0.3807], ["O", 0.6212, 0.9376, 0.8252], ["O", 0.2177, 0.751, 0.6776], ["O", 0.4762, 0.7113, 0.2887], ["Nb", 0.3373, 0.5951, 0.2479], ["O", 0.7145, 0.457, 0.3679], ["O", 0.5757, 0.4015, 0.5205], ["Nb", 0.234, 0.0359, 0.7032], ["O", 0.4455, 0.5657, 0.5402], ["O", 0.0874, 0.0446, 0.7148], ["O", 0.7305, 0.3936, 0.4567], ["Nb", 0.5729, 0.5732, 0.7643], ["O", 0.6885, 0.0182, 0.4867], ["O", 0.7334, 0.5276, 0.6514], ["O", 0.3067, 0.5609, 0.4721], ["O", 0.1758, 0.9112, 0.7552], ["O", 0.5405, 0.2576, 0.6569], ["O", 0.1879, 0.8547, 0.5165], ["Si", 0.364, 0.8606, 0.6781], ["O", 0.6019, 0.2278, 0.5684], ["O", 0.281, 0.6185, 0.3745], ["O", 0.2089, 0.6019, 0.2799], ["O", 0.9747, 0.6457, 0.6707], ["O", 0.8261, 0.4749, 0.5519], ["Nb", 0.5602, 0.4178, 0.6621], ["Si", 0.9751, 0.0475, 0.6867], ["O", 0.7504, 0.8496, 0.505], ["O", 0.7625, 0.1358, 0.8773], ["Nb", 0.2652, 0.0287, 0.5274], ["Nb", 0.2326, 0.272, 0.3525], ["O", 0.1625, 0.0577, 0.4791], ["O", 0.2201, 0.6552, 0.8925], ["Si", 0.2605, 0.416, 0.4615], ["O", 0.3607, 0.8592, 0.3092], ["O", 0.9184, 0.0965, 0.5164], ["Nb", 0.8284, 0.5734, 0.7086], ["Nb", 0.0386, 0.8089, 0.7903], ["O", 0.3597, 0.8014, 0.8131], ["Si", 0.4024, 0.6513, 0.5117], ["O", 0.8686, 0.3768, 0.8328], ["Si", 0.7013, 0.8351, 0.6963], ["O", 0.2522, 0.1505, 0.3835], ["O", 0.4981, 0.4373, 0.6069], ["O", 0.0436, 0.6146, 0.5024], ["O", 0.1977, 0.306, 0.7386], ["O", 0.957, 0.1558, 0.7104], ["O", 0.1098, 0.3365, 0.4617], ["O", 0.0159, 0.3784, 0.2967], ["O", 0.651, 0.589, 0.3038], ["Nb", 0.441, 0.4006, 0.5429], ["O", 0.4171, 0.4042, 0.6954], ["O", 0.1131, 0.6687, 0.3505], ["Si", 0.6229, 0.5695, 0.2499], ["O", 0.2188, 0.4186, 0.2258], ["O", 0.0424, 0.6472, 0.794], ["O", 0.4826, 0.6735, 0.7772], ["O", 0.8613, 0.4597, 0.7381], ["H", 0.739, 0.7765, 0.237], ["H", 0.7098, 0.4519, 0.2321], ["H", 0.4307, 0.4433, 0.2206], ["H", 0.7055, 0.0791, 0.2892], ["H", 0.142, 0.2342, 0.8517], ["H", 0.3943, 0.6183, 0.911], ["H", 0.1198, 0.0467, 0.8743], ["H", 0.8001, 0.2196, 0.864]]}, "structure_after_r2scan": {"lattice_angstrom": [[12.271, 0.0, 0.0], [-6.135, 10.627, 0.0], [0.0, 0.0, 29.185]], "sites_fractional": [["Mo", 0.2382, 0.7212, 0.0546], ["Te", 0.9029, 0.3821, 0.9914], ["Te", 0.904, 0.3819, 0.1163], ["Mo", 0.4065, 0.0498, 0.0537], ["Te", 0.0711, 0.7162, 0.992], ["Te", 0.0705, 0.7162, 0.1165], ["Mo", 0.2376, 0.2187, 0.0541], ["Te", 0.9039, 0.8822, 0.9918], ["Te", 0.904, 0.8829, 0.1166], ["Mo", 0.4073, 0.5497, 0.0553], ["Te", 0.0699, 0.2148, 0.9918], ["Te", 0.0709, 0.2158, 0.1155], ["Mo", 0.5679, 0.8815, 0.0546], ["Te", 0.2387, 0.5512, 0.9953], ["Te", 0.2335, 0.5474, 0.114], ["Mo", 0.568, 0.3801, 0.0543], ["Te", 0.2362, 0.0491, 0.9932], ["Te", 0.2371, 0.0492, 0.1146], ["Mo", 0.7383, 0.7192, 0.0543], ["Te", 0.4043, 0.3839, 0.9924], ["Te", 0.4039, 0.3821, 0.1168], ["Mo", 0.9059, 0.0481, 0.0541], ["Te", 0.5706, 0.7168, 0.9929], ["Te", 0.572, 0.7178, 0.1165], ["Mo", 0.7372, 0.2187, 0.0541], ["Te", 0.4043, 0.883, 0.9918], ["Te", 0.4044, 0.8851, 0.1166], ["Mo", 0.9075, 0.5488, 0.0541], ["Te", 0.571, 0.2167, 0.9918], ["Te", 0.5704, 0.2156, 0.1161], ["Mo", 0.067, 0.8796, 0.0543], ["Te", 0.7378, 0.5494, 0.9935], ["Te", 0.7386, 0.5492, 0.1143], ["Mo", 0.0659, 0.3783, 0.0535], ["Te", 0.7369, 0.0492, 0.9934], ["Te", 0.7379, 0.0501, 0.1152], ["O", 0.1065, 0.7351, 0.5992], ["O", 0.7985, 0.9453, 0.8789], ["Nb", 0.1775, 0.157, 0.6022], ["O", 0.6237, 0.8285, 0.6511], ["O", 0.1177, 0.5213, 0.5822], ["O", 0.8628, 0.594, 0.4319], ["O", 0.6318, 0.4682, 0.7288], ["O", 0.2228, 0.3294, 0.588], ["Si", 0.3323, 0.5216, 0.3718], ["O", 0.1184, 0.8984, 0.6605], ["O", 0.7998, 0.2396, 0.5147], ["Nb", 0.7049, 0.3282, 0.5206], ["Nb", 0.2075, 0.01, 0.4289], ["O", 0.1447, 0.1999, 0.2946], ["O", 0.3654, 0.6925, 0.2031], ["Si", 0.7524, 0.029, 0.847], ["O", 0.1696, 0.7225, 0.438], ["Si", 0.0919, 0.7577, 0.653], ["O", 0.4031, 0.3392, 0.3478], ["O", 0.3226, 0.1989, 0.5559], ["O", 0.0612, 0.8513, 0.4223], ["O", 0.867, 0.8964, 0.5845], ["O", 0.2477, 0.4332, 0.328], ["O", 0.2931, 0.9416, 0.392], ["Si", 0.3298, 0.3223, 0.7397], ["Si", 0.5595, 0.8845, 0.6181], ["Si", 0.7198, 0.4755, 0.4225], ["O", 0.9045, 0.7346, 0.7497], ["O", 0.3045, 0.3385, 0.4915], ["O", 0.8812, 0.077, 0.8143], ["Nb", 0.5581, 0.4798, 0.3604], ["O", 0.1419, 0.5436, 0.8168], ["O", 0.0942, 0.3746, 0.6712], ["O", 0.0135, 0.3978, 0.3872], ["O", 0.3682, 0.9924, 0.6768], ["O", 0.6679, 0.606, 0.8111], ["O", 0.0086, 0.3649, 0.7538], ["O", 0.317, 0.6985, 0.5381], ["O", 0.2808, 0.4008, 0.4079], ["O", 0.3445, 0.0652, 0.4737], ["Nb", 0.199, 0.4701, 0.868], ["Nb", 0.0796, 0.2935, 0.2577], ["Nb", 0.5097, 0.8281, 0.776], ["Nb", 0.9135, 0.9272, 0.5291], ["Nb", 0.966, 0.4705, 0.787], ["O", 0.5877, 0.8665, 0.5656], ["O", 0.1867, 0.3313, 0.8362], ["O", 0.9669, 0.1901, 0.2211], ["O", 0.4383, 0.8247, 0.3864], ["O", 0.3219, 0.1849, 0.7379], ["Nb", 0.4789, 0.8499, 0.324], ["O", 0.0566, 0.0971, 0.8753], ["O", 0.6134, 0.52, 0.4248], ["O", 0.0866, 0.3984, 0.9094], ["Si", 0.9993, 0.2792, 0.4168], ["O", 0.3375, 0.5724, 0.6391], ["O", 0.3709, 0.554, 0.8868], ["Nb", 0.002, 0.7126, 0.4656], ["Nb", 0.2563, 0.7759, 0.3848], ["O", 0.3572, 0.0106, 0.5803], ["O", 0.271, 0.1492, 0.6486], ["Si", 0.9281, 0.0001, 0.848], ["O", 0.9566, 0.9003, 0.822], ["O", 0.1477, 0.847, 0.8459], ["Nb", 0.5006, 0.108, 0.6162], ["O", 0.4708, 0.5225, 0.2367], ["O", 0.6234, 0.0027, 0.3077], ["O", 0.4807, 0.587, 0.3719], ["O", 0.0291, 0.1071, 0.6363], ["O", 0.4108, 0.826, 0.6318], ["Si", 0.6317, 0.8681, 0.5123], ["O", 0.938, 0.7827, 0.5046], ["Nb", 0.1031, 0.5102, 0.3349], ["Si", 0.8178, 0.1299, 0.4905], ["Nb", 0.153, 0.6718, 0.5496], ["O", 0.8641, 0.1776, 0.4372], ["Nb", 0.2014, 0.7228, 0.8392], ["O", 0.8472, 0.9158, 0.6861], ["O", 0.5098, 0.7579, 0.4865], ["O", 0.641, 0.4514, 0.232], ["O", 0.6727, 0.6889, 0.7129], ["Nb", 0.1963, 0.4543, 0.62], ["O", 0.6575, 0.8881, 0.7379], ["O", 0.1062, 0.0073, 0.5658], ["O", 0.7196, 0.6957, 0.2261], ["O", 0.4148, 0.4068, 0.7823], ["O", 0.604, 0.0358, 0.626], ["Si", 0.0635, 0.3009, 0.7202], ["O", 0.4223, 0.8416, 0.7235], ["O", 0.0563, 0.2154, 0.3811], ["O", 0.6183, 0.9372, 0.8228], ["O", 0.2025, 0.745, 0.6801], ["O", 0.4664, 0.7086, 0.2932], ["Nb", 0.3367, 0.5939, 0.2482], ["O", 0.6881, 0.4327, 0.3683], ["O", 0.556, 0.3826, 0.5196], ["Nb", 0.2275, 0.0301, 0.7041], ["O", 0.4329, 0.5527, 0.5404], ["O", 0.0816, 0.0427, 0.7145], ["O", 0.7024, 0.3638, 0.4557], ["Nb", 0.5653, 0.5628, 0.7666], ["O", 0.6773, 0.0047, 0.4895], ["O", 0.7167, 0.5291, 0.6514], ["O", 0.2952, 0.5482, 0.4721], ["O", 0.1772, 0.9133, 0.7551], ["O", 0.5379, 0.2461, 0.6573], ["O", 0.1826, 0.8416, 0.5182], ["Si", 0.3517, 0.8492, 0.6786], ["O", 0.5897, 0.2103, 0.5688], ["O", 0.2602, 0.6006, 0.377], ["O", 0.2042, 0.5935, 0.2818], ["O", 0.9549, 0.6538, 0.67], ["O", 0.8055, 0.4618, 0.5488], ["Nb", 0.5516, 0.4059, 0.6624], ["Si", 0.9709, 0.0505, 0.6871], ["O", 0.7453, 0.839, 0.505], ["O", 0.7469, 0.1409, 0.8732], ["Nb", 0.2521, 0.0161, 0.5293], ["Nb", 0.2099, 0.253, 0.3522], ["O", 0.1285, 0.027, 0.4828], ["O", 0.2162, 0.668, 0.8931], ["Si", 0.2415, 0.4009, 0.4624], ["O", 0.3319, 0.8397, 0.3137], ["O", 0.9108, 0.0863, 0.5149], ["Nb", 0.8135, 0.5934, 0.7107], ["Nb", 0.039, 0.822, 0.7941], ["O", 0.3596, 0.7994, 0.8123], ["Si", 0.3931, 0.6397, 0.5111], ["O", 0.868, 0.3806, 0.8303], ["Si", 0.699, 0.828, 0.697], ["O", 0.2164, 0.1242, 0.3846], ["O", 0.4841, 0.4161, 0.6064], ["O", 0.0288, 0.5989, 0.506], ["O", 0.1913, 0.3068, 0.7375], ["O", 0.9521, 0.1574, 0.7119], ["O", 0.0905, 0.3276, 0.4618], ["O", 0.0047, 0.3702, 0.2933], ["O", 0.6278, 0.5691, 0.3051], ["Nb", 0.4248, 0.386, 0.5433], ["O", 0.4105, 0.4026, 0.6948], ["O", 0.0963, 0.6533, 0.3498], ["Si", 0.6214, 0.5646, 0.2498], ["O", 0.2181, 0.4196, 0.2254], ["O", 0.0305, 0.6577, 0.8006], ["O", 0.4836, 0.6684, 0.7765], ["O", 0.8579, 0.4893, 0.7413], ["H", 0.7133, 0.7704, 0.2287], ["H", 0.6952, 0.4647, 0.206], ["H", 0.4362, 0.4604, 0.2121], ["H", 0.6487, 0.0865, 0.2975], ["H", 0.1358, 0.2463, 0.8483], ["H", 0.412, 0.6093, 0.9125], ["H", 0.1105, 0.0666, 0.8865], ["H", 0.7943, 0.2271, 0.8621]]}, "definitions": "The barrier for holes is the channel's valence edge less the insulator's, and that for electrons is the insulator's conduction edge less the channel's. By our own rule, the glass's valence edge passes over one filled level for every 20 anions, which in oxides usually puts it 0.2 to 0.7 eV under the highest, and with nitrogen can put it further. Its conduction edge passes over up to as many empty levels that are spread over fewer than ten atoms.", "notes_on_the_results": {"caveats": ["The barriers rest on the dipoles of the film's faces, which the potential and the assumed amount of hydrogen set, and the standard errors leave that out. The potential feels no long-range field, and nothing keeps a film unpolarised. So a stack's barriers are for the film's middle, between faces whose own can differ by up to 1 eV in the stacks that count. An insulator that is grown on a sheet may meet it quite differently, and its screening of the sheet's gap isn't included."], "why_null": "Most of this design's stacks have no gap, so charge can cross their interfaces and pin the line-up. The mean barriers are left null, as are those of each stack with no gap."}, "run_times": ["r²SCAN and HSE06 on the channel in our DFT code, 2 runs (3 to 12 atoms): 17 to 235 s each on 16 vCPUs (AMD EPYC, Intel Xeon).", "melt and quench of the film with PET-MAD, 16 runs (154 atoms): 963 to 2,609 s each on 4 vCPUs (AMD EPYC, Intel Xeon).", "relaxation of the sheet on the film with PET-MAD and D3, 16 runs (190 atoms): 459 to 737 s each on 4 vCPUs (AMD EPYC).", "r²SCAN+rVV10 relaxation of the stack in our DFT code, 16 runs (190 atoms): 121 to 253 s each on 16 vCPUs (AMD EPYC, Intel Xeon).", "melt, quench and vibrations of the glass with PET-MAD, on its energy's gradient, 6 runs (99 atoms): 3,130 to 3,443 s each on 4 vCPUs (AMD EPYC).", "r²SCAN relaxation of the glass in our DFT code, 6 runs (99 atoms): 164 to 548 s each on 16 vCPUs (AMD EPYC, Intel Xeon).", "levels of the glass in our DFT code, once with HSE06 and twice with dielectric-dependent PBE0, 6 runs (99 atoms): 202 to 544 s each on 16 vCPUs (AMD EPYC, Intel Xeon)."]}